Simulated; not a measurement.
{"formula": "LaNi2AsN", "space_group": "Cmcm", "property": "relaxed structure and formation energy", "method": {"name": "r²SCAN", "program": "dft", "known_error": "On compounds other than oxides and halides in our tests, it missed measured formation enthalpies by 0.06 eV per atom and volumes by 1.6% on average. Its competing phases and elements may have used any of our builds. Put on one zero, their energies agreed within 0.13 meV per atom in nine of ten, but about one magnetic run in fifty ended in another state."}, "notes": ["A learned potential took the relaxation's first steps, and DFT finished it. No distortion of lower symmetry was looked for, except any that an order of spins or orbitals brings, so the crystal may be unstable against one.", "The hull is built from a list of measured and predicted phases of these elements, in the same method. Most of those were relaxed by a learned potential and then loosely by DFT, which in a few left the potential's cell as it was.", "In our tests the cohesive energies of 22 transition metals missed by 0.4 eV per atom on average, and a compound carries its elements' errors in proportion.", "The states at the Fermi level are averaged over about 0.1 eV.", "Our list of phases has no other structure of this formula, so none was compared."], "values": {"formation_energy_eV_per_atom": -0.833, "energy_above_hull_meV_per_atom": 0, "cohesive_energy_eV_per_atom": 5.01, "band_gap_eV": 0.0, "states_at_fermi_level_per_eV_per_atom": 0.7, "unenhanced_sommerfeld_coefficient_mJ_per_K2_per_mol_of_atoms": 1.66, "density_g_per_cm3": 7.87, "volume_Å3_per_atom": 14.57, "magnetic_order": "none", "dimensions_of_bonding": 3, "is_polar": false, "nearest_neighbours_Å": {"Ni–N": 1.96, "Ni–As": 2.38, "La–N": 2.57}, "neighbours": {"La": "4 N at 2.57 Å, 3 As (1 at 3.07 and 2 at 3.20 Å), 10 Ni (4 at 3.17, 4 at 3.29 and 2 at 3.60 Å) and 4 La (2 at 3.57 and 2 at 3.70 Å) [2 more As at 4.10 Å]", "Ni": "1 N at 1.96 Å, 3 As (1 at 2.38 and 2 at 2.41 Å), 3 Ni at 2.72 Å and 4 La (2 at 3.17 and 2 at 3.29 Å) [NiNAs₃ tetrahedron, angles 101 to 114°]", "As": "6 Ni (2 at 2.38 and 4 at 2.41 Å) and 3 La (1 at 3.07 and 2 at 3.20 Å)", "N": "2 Ni at 1.96 Å (180° apart) and 4 La at 2.57 Å"}, "lowest_mixture_of_other_formulas": [{"formula": "LaNiAsN", "space_group": "P4/nmm", "share_of_atoms": 0.8, "formation_energy_eV_per_atom": -1.023, "structure_is_from": "Alexandria"}, {"formula": "Ni", "share_of_atoms": 0.2}], "energy_above_that_mixture_meV_per_atom": -15}, "measured": ["Measured: band gap 0 eV (metallic, no gap)."], "structure": {"cell": {"a": 3.702, "b": 11.374, "c": 6.919}, "sites": [["La", "4c", 0, 0.4616, 0.25], ["Ni", "8f", 0, 0.1689, 0.0533], ["As", "4c", 0, 0.7319, 0.25], ["N", "4a", 0, 0, 0]], "relaxed_in": "r²SCAN", "before_relaxation": {"source": "a calculated one from the Materials Project", "space_group": "Cmcm", "cell": {"a": 3.7, "b": 11.378, "c": 6.915}, "sites": [["La", "4c", 0, 0.4618, 0.25], ["Ni", "8f", 0, 0.1689, 0.0531], ["As", "4c", 0, 0.7318, 0.25], ["N", "4a", 0, 0, 0]]}}, "notes_on_the_results": {"notes": ["Through its 3 As and 4 N, La shares faces with 2 La, edges with 2 La and 10 Ni, and corners with 8 La and 6 Ni. Through its 3 As and 1 N, Ni shares edges with 5 La and 3 Ni, and corners with 3 La and 10 Ni (Ni–As/N–Ni 101 to 180°).", "The formation energy is relative to double hcp La, ferromagnetic fcc Ni, black As (not its usual form) and N₂ molecules.", "The relaxed crystal is itself among the listed phases, one from the Materials Project, and the Materials Project or the COD lists a sample in its space group.", "No lower state came from starting with parallel or opposed spins."]}, "run_times": {"relaxation_and_ground_state": ["r²SCAN single point, 9 runs (10 atoms): from 6 s (300 k-points, light settings) to 52 s (240 k-points, spin-polarised, light settings) on 4 vCPUs (AMD EPYC), summing to 3.1 min.", "r²SCAN single point, 3 runs (spin-polarised, light settings): from 8 s (10 atoms, 240 k-points) to 16 s (20 atoms, 150 k-points) on 16 vCPUs (AMD EPYC), summing to 32 s.", "r²SCAN relaxation (10 atoms, 300 k-points, 6 steps): 7 s on 16 vCPUs (AMD EPYC).", "r²SCAN single point with band energies (10 atoms, 324 k-points, bands at 264 k-points): 11 s on 16 vCPUs (AMD EPYC).", "Together these used 26 vCPU-minutes."]}}